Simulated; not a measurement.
{"formula": "Li3(TeO3)(OH)", "space_group": "P2_1/m", "property": "large polarons", "method": {"name": "r²SCAN+rVV10, by Fröhlich's model and Feynman's solution of it, from the band masses, the Born charges and the vibrations at Γ, with the response to a field in r²SCAN", "program": "dft", "known_error": "In our tests on six simple semiconductors and halides, the electrons' coupling lay within 20% of the value that follows from measurements in five (listed by Devreese, arXiv:cond-mat/0004497) and was half of it in CuCl (whose measured phonon we took from memory), and holes, edges of d or f bands and compounds of Pb, Bi or Po weren't tested."}, "notes": ["Spin–orbit coupling is left out. Where an edge is made of the levels of Te, other than s levels, it can change that carrier's mass severalfold, and the other values change with the mass.", "Masses are in electron masses, at the polar phonons' energy from each band edge, and α is the Fröhlich coupling. The model leaves out short-range forces, which can trap a carrier whatever its α.", "Here k is in the reciprocal vectors of the cell that is given.", "The remaining notes are on the crystal's structure and ground state.", "The gap in r²SCAN+rVV10 is typically 20 to 30% too narrow, by our tests."], "values": {"electron_frohlich_coupling": null, "electron_polaron_binding_meV": null, "electron_polaron_mass_m_e": null, "hole_frohlich_coupling": 4.34, "hole_polaron_binding_meV": 338, "hole_polaron_mass_m_e": 11, "mean_longitudinal_polar_phonon_meV": 73}, "structure": {"cell": {"a": 5.388, "b": 6.299, "c": 6.55, "beta": 113.53}, "sites": [["Li", "2e", 0.2195, 0.25, 0.1508], ["Li", "4f", 0.2468, 0.5165, 0.8433], ["H", "2e", 0.0411, 0.25, 0.458], ["Te", "2e", 0.6728, 0.25, 0.6744], ["O", "2e", 0.0505, 0.25, 0.8144], ["O", "2e", 0.9806, 0.25, 0.2984], ["O", "4f", 0.4032, 0.5257, 0.1735]], "relaxed_in": "r²SCAN+rVV10", "starting_structure": "a measured one from the Crystallography Open Database"}, "ground_state": {"method": "r²SCAN+rVV10", "program": "dft", "energy_above_hull_meV_per_atom": 0, "magnetic_order": "none"}, "notes_on_the_results": {"notes": ["ε∞ is 2.91 and ε₀ is 5.90, and 1/ε∞ − 1/ε₀, as a mean over directions, is 0.174. The longitudinal polar modes that screen most lie between 45 and 100 meV.", "Electrons, at the zone-boundary point k = (0.5, 0, −0.5): the conductivity mass is 1.6, and α uses ⟨√m⟩² = 1.6. Summed over the polar modes, α is 3.10, and with a mean phonon of 73 meV the length √(ħ/2mω) is 5.7 Å. The polaron is bound by 235 meV, and its mass is 3.3. With the band's anisotropy, the coupling adds to the polaron's mass, to first order, as α = 3.46 would in a round band. By direction and band, the masses run from about 0.89 to 3.1 or more, so one mass stands for them only roughly. So heavy a carrier, with so short a length, may really be a small polaron, which this model doesn't describe. None of these numbers for the electrons counts as a value, since in r²SCAN+rVV10 another valley at a point near k = (0.5, 0.14, 0), or a flat stretch of the band, lies within 0.05 eV of their edge, and the model leaves that out.", "Holes, at the zone-boundary point k = (0, 0, 0.5): the conductivity mass is 3.1, and α uses ⟨√m⟩² = 3.2. Summed over the polar modes, α is 4.34, and with a mean phonon of 73 meV the length √(ħ/2mω) is 4.0 Å. The polaron is bound by 338 meV, and its mass is 11. With the band's anisotropy, the coupling adds to the polaron's mass, to first order, as α = 5.15 would in a round band. By direction and band, the masses run from about 1.3 to 8.5 or more, so one mass stands for them only roughly. So heavy a carrier, with so short a length, may really be a small polaron, which this model doesn't describe. The band is no ellipsoid, and by a rough estimate its warping could change the polaron's mass by a tenth to a fifth.", "Each band within 0.12 eV of an edge is calculated out to 0.4 Å⁻¹ from it, and interpolated smoothly between the calculated directions. The conductivity mass is from the carriers' mean squared speed in those bands, by Boltzmann's weights. Their kT is set to two fifths of the phonons' energy, so that a parabolic band's current would be carried at that energy.", "For the coupling and the range of masses, a band is taken as a parabola in each direction, which understates α and the polaron's mass where it flattens further out. Where it doesn't reach the phonons' energy, the parabola is fitted where it comes nearest to that, and is rough. In the coupling, a split-off band counts by its Boltzmann factor at 300 K, or is left out if it's over 0.04 eV away and flat in some direction. A polaron's mass is the conductivity mass times the factor that Feynman's whole solution gives for the ellipsoid that best fits its band."]}, "run_times": {"this_property": ["r²SCAN+rVV10 finite-difference Γ-point phonons with their ground state (18 atoms, 48 k-points): 67 s on 16 vCPUs (AMD EPYC).", "r²SCAN DFPT permittivity and Born charges with their ground state (18 atoms, 48 k-points, further k-points of its own for the field's response): 9 s on 16 vCPUs (AMD EPYC).", "r²SCAN+rVV10 single point with band energies, 2 runs (18 atoms, 48 k-points, bands at 105 k-points): 8 s each on 16 vCPUs (AMD EPYC).", "r²SCAN+rVV10 single point with band energies, 3 runs (18 atoms, 48 k-points, bands at 9 k-points): 9 to 11 s each on 4 vCPUs (AMD EPYC), summing to 31 s.", "Together these used 27 vCPU-minutes."]}}